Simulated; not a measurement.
{"material": "amorphous SiO₂/largely crystalline HfO₂ with an oxide layer of 75% Be and 25% Ca", "family": "dipole layers between amorphous silica and largely crystalline hafnia", "design": {"dopant": "Be", "codopant": "Ca", "share": 25}, "added_cations_1e14_per_cm2": {"Be": 5.44, "Ca": 1.81}, "method": "Learned potentials made this structure. NEP89 quenched the two films, and PET-MAD relaxed them, and then, with every mass set to 25 u, melted the middle of the stack at 5000 K, held it at 3200 K for 4.5 ps, cooled it to 1400 K in 9 ps and then to 100 K, and relaxed it. r²SCAN at 500 eV (PAW, Γ point, dipole correction) then relaxed it for up to 12 steps, towards 0.12 eV/Å. Atoms tagged 0 stayed where the potentials put them, and those tagged 2 moved as one body. The undoped stacks' and crystalline oxides' values were calculated beforehand in the DFT code, with the same PAW files. A threshold shift is the vacuum step of a blank, which is the same stack with a layer of HfO₂, less this stack's.", "check_against_measurements": "This method missed its check: for six elements, differences between mean shifts were 0.32 V off, where 0.25 was allowed and predicting no change gives 0.44. That supports a large change's direction, and not its size. The other quantities are unchecked. No measured shift was compared for Be. No measured shift was compared for Ca.", "limits": "There is no silicon channel, gate metal or fixed charge, and the layer was put at the interface by hand. The potentials have no explicit long-range electrostatics. PET-MAD's energies favour large dipoles more than r²SCAN's do, so it probably exaggerates differences between layers. The slab's free faces can set its gap. The melt's height is fixed by an assumed volume for each oxide, which the added thickness mostly repeats.", "note": "This is one small glass. Its step scatters from glass to glass by 0.6 to 1.2 V, depending on the layer, so only the mean of many is a prediction. A state's shares are as the DFT code divides it among the atoms, and another division would give other shares.", "zero_of_the_shifts": "The blank only adds HfO₂ to HfO₂, which should shift nothing, yet its vacuum step lies 0.26 ± 0.05 V from that of the stack with no layer, for an unknown cause. So the zero of these shifts is unsure by about that much, and those from the blank were mostly more negative than the measured ones. This layer's mean shift is negative from the blank and positive from the stack with no layer, so the calculation doesn't show which way it moves a threshold.", "threshold_shift_of_all_cells_V": {"mean": -0.222, "standard_error": 0.069, "cells": 128, "mean_from_the_stack_with_no_layer": 0.042}, "r2SCAN": {"vacuum_step_hafnia_less_silica_eV": -1.51, "slab_gap_eV": 4.552, "highest_filled_state_shares": {"O": 0.95, "Si": 0.0, "Hf": 0.04, "Be": 0.0, "Ca": 0.0}, "lowest_empty_state_shares": {"O": 0.39, "Si": 0.0, "Hf": 0.61, "Be": 0.0, "Ca": 0.0}, "threshold_shift_V": -0.348, "largest_force_left_eV_per_angstrom": 0.089, "dopants": {"Be": {"effective_coordination_number": 3.25, "oxygen_bond_angstrom": 1.581, "share_of_its_oxygens_on_Si": 0.44, "share_of_its_oxygens_on_Hf": 0.62}, "Ca": {"effective_coordination_number": 4.93, "oxygen_bond_angstrom": 2.39, "share_of_its_oxygens_on_Si": 0.6, "share_of_its_oxygens_on_Hf": 0.5}}, "Si_O_Si_bridges": 41, "oxygens_on_one_Si": 14, "O_O_bonds": 0}, "structure_from_the_learned_potentials": {"cell_angstrom": [10.5, 10.5, 28.0], "elements": "O O Si O Si O O O O O Si Si O O O O O O O Si O O Si O O O O O Si O O O O Si O Si O Si O O Si O O O Si O O O Si O Si Si Si Si Si O O O O O O O O O Si Si Si Si O Si O Si Hf O O O Hf Hf O O O O O O Hf Hf O O O O O O O O O O O O O O O Hf Hf O O Hf Hf O O Hf Hf O O O Hf O O Hf Hf Hf O Hf O O O O O Hf O O Hf Hf O Hf O O O O Hf Hf O O Hf Hf O Be O O O Ca O Be Be O Be Be Be Ca O O", "tags": "0001001101111000001110110011010100000101011001001011111111001111100000001122122121212221211112212222221121111222212211221121211222112111121211121111111111111111", "positions_angstrom": [[3.497, 2.172, 6.329], [4.709, 10.22, 8.656], [0.591, 2.062, 8.69], [7.43, 2.528, 9.476], [2.102, 1.363, 6.339], [1.678, 7.81, 5.231], [0.45, 2.166, 10.312], [3.682, 3.529, 11.721], [9.574, 1.588, 8.347], [8.541, 0.228, 10.487], [7.051, 4.057, 9.789], [9.456, 5.301, 11.477], [5.961, 4.21, 10.94], [1.025, 2.388, 5.673], [9.637, 4.157, 6.422], [4.038, 8.484, 5.883], [7.383, 0.137, 8.298], [5.687, 0.768, 6.489], [4.411, 8.636, 10.877], [4.644, 4.838, 11.61], [10.152, 6.36, 10.48], [10.448, 8.305, 8.964], [4.52, 0.993, 9.658], [8.37, 4.648, 10.488], [1.365, 6.654, 7.611], [8.922, 6.267, 8.042], [8.15, 8.05, 9.947], [2.294, 7.781, 9.895], [2.509, 8.99, 5.989], [9.216, 8.88, 12.27], [2.26, 10.498, 5.464], [3.089, 0.788, 10.375], [4.19, 7.248, 8.259], [8.236, 1.189, 9.166], [9.948, 6.637, 5.696], [6.011, 10.142, 7.63], [7.526, 5.428, 6.002], [3.871, 7.408, 9.875], [5.747, 3.474, 6.403], [2.584, 5.896, 17.4], [4.978, 2.168, 6.943], [8.832, 6.031, 12.775], [0.028, 4.186, 11.98], [4.911, 2.234, 8.586], [9.001, 5.64, 6.55], [10.416, 10.254, 14.2], [5.216, 6.1, 6.363], [1.629, 1.094, 7.887], [0.256, 2.574, 11.867], [0.963, 3.523, 8.05], [0.098, 9.188, 13.028], [9.366, 7.18, 9.313], [3.863, 3.379, 15.588], [3.153, 2.46, 12.819], [9.883, 1.276, 14.44], [4.109, 5.982, 10.572], [4.961, 5.553, 13.021], [1.615, 2.125, 12.554], [6.573, 4.87, 8.456], [2.074, 9.091, 7.541], [4.463, 4.872, 15.672], [5.599, 0.612, 10.807], [9.672, 1.932, 12.918], [3.808, 1.005, 13.038], [8.196, 9.246, 11.082], [6.244, 4.941, 6.849], [4.938, 7.596, 6.891], [1.471, 7.997, 8.537], [6.199, 8.6, 7.163], [1.042, 6.544, 6.012], [1.518, 5.007, 5.728], [0.704, 3.779, 6.448], [10.101, 8.91, 18.589], [4.605, 5.323, 19.051], [6.411, 6.549, 20.954], [9.911, 4.026, 20.764], [6.294, 4.178, 18.591], [8.161, 5.433, 21.246], [8.156, 9.313, 22.7], [8.172, 10.395, 19.097], [6.411, 4.024, 20.762], [8.212, 4.947, 19.054], [2.91, 6.548, 20.956], [9.588, 2.145, 17.942], [4.66, 5.434, 21.246], [1.159, 0.186, 21.232], [8.164, 6.874, 22.766], [6.854, 2.4, 17.764], [9.91, 1.305, 20.946], [1.159, 10.461, 19.049], [10.311, 7.147, 17.506], [0.485, 2.003, 15.421], [8.065, 7.95, 18.206], [4.658, 9.314, 22.704], [4.66, 6.873, 22.769], [1.044, 5.299, 19.138], [6.408, 9.277, 20.75], [4.659, 4.06, 22.715], [9.911, 6.551, 20.944], [4.658, 1.618, 22.761], [9.911, 9.28, 20.748], [6.411, 8.023, 22.337], [4.448, 6.613, 17.014], [4.516, 2.905, 18.597], [2.91, 9.274, 20.75], [8.52, 6.335, 16.953], [10.008, 3.938, 18.639], [1.306, 2.797, 18.732], [6.489, 5.704, 17.222], [1.159, 5.434, 21.245], [9.911, 8.021, 22.331], [1.161, 4.06, 22.717], [1.16, 1.617, 22.763], [3.071, 3.322, 14.184], [2.91, 8.023, 22.337], [2.909, 1.3, 20.945], [4.872, 7.264, 15.047], [4.938, 1.293, 17.504], [9.91, 2.767, 22.344], [6.41, 2.766, 22.342], [2.621, 3.289, 16.666], [1.033, 1.302, 17.381], [8.159, 4.06, 22.718], [10.029, 10.249, 17.098], [2.908, 4.024, 20.761], [3.3, 8.407, 16.574], [0.394, 7.692, 13.698], [4.658, 0.184, 21.23], [1.155, 6.872, 22.766], [6.41, 1.301, 20.948], [8.208, 0.927, 17.172], [2.838, 4.172, 18.584], [8.16, 1.618, 22.765], [3.023, 9.278, 18.459], [2.973, 8.667, 13.71], [8.491, 6.978, 15.08], [2.965, 0.524, 17.278], [1.159, 9.312, 22.703], [3.074, 9.994, 11.982], [8.16, 0.187, 21.231], [6.394, 10.33, 17.086], [4.837, 7.966, 18.507], [6.502, 9.096, 18.702], [2.91, 2.766, 22.34], [4.728, 10.46, 19.131], [1.247, 6.629, 18.119], [1.166, 9.68, 11.942], [6.786, 9.002, 11.852], [9.788, 4.728, 16.791], [6.654, 7.078, 13.498], [8.476, 1.249, 15.228], [9.463, 6.911, 13.882], [3.713, 8.347, 15.07], [2.483, 6.086, 14.297], [5.671, 9.619, 11.056], [4.068, 5.88, 14.349], [1.972, 7.413, 13.857], [1.118, 4.441, 15.25], [4.878, 2.171, 15.728], [1.512, 8.01, 18.84]]}, "structure_after_r2SCAN": {"cell_angstrom": [10.5, 10.5, 28.0], "elements": "O O Si O Si O O O O O Si Si O O O O O O O Si O O Si O O O O O Si O O O O Si O Si O Si O O Si O O O Si O O O Si O Si Si Si Si Si O O O O O O O O O Si Si Si Si O Si O Si Hf O O O Hf Hf O O O O O O Hf Hf O O O O O O O O O O O O O O O Hf Hf O O Hf Hf O O Hf Hf O O O Hf O O Hf Hf Hf O Hf O O O O O Hf O O Hf Hf O Hf O O O O Hf Hf O O Hf Hf O Be O O O Ca O Be Be O Be Be Be Ca O O", "tags": "0001001101111000001110110011010100000101011001001011111111001111100000001122122121212221211112212222221121111222212211221121211222112111121211121111111111111111", "positions_angstrom": [[3.497, 2.172, 6.329], [4.709, 10.22, 8.656], [0.591, 2.062, 8.69], [7.42, 2.525, 9.473], [2.102, 1.363, 6.339], [1.678, 7.81, 5.231], [0.498, 2.199, 10.294], [3.821, 3.61, 11.622], [9.574, 1.588, 8.347], [8.564, 0.237, 10.478], [7.134, 4.077, 9.774], [9.559, 5.313, 11.429], [6.108, 4.331, 10.957], [1.025, 2.388, 5.673], [9.637, 4.157, 6.422], [4.038, 8.484, 5.883], [7.383, 0.137, 8.298], [5.687, 0.768, 6.489], [4.437, 8.678, 10.855], [4.758, 4.936, 11.568], [10.242, 6.344, 10.406], [10.448, 8.305, 8.964], [4.533, 1.011, 9.637], [8.513, 4.588, 10.441], [1.365, 6.654, 7.611], [8.922, 6.267, 8.042], [8.188, 8.021, 9.995], [2.304, 7.803, 9.891], [2.509, 8.99, 5.989], [9.288, 8.956, 12.28], [2.26, 10.498, 5.464], [3.09, 0.897, 10.322], [4.19, 7.248, 8.259], [8.236, 1.189, 9.166], [9.948, 6.637, 5.696], [6.011, 10.142, 7.63], [7.526, 5.428, 6.002], [3.881, 7.451, 9.867], [5.747, 3.474, 6.403], [2.976, 6.299, 17.279], [4.978, 2.168, 6.943], [8.953, 6.1, 12.701], [0.176, 4.265, 11.975], [4.911, 2.234, 8.586], [9.001, 5.64, 6.55], [10.595, 10.358, 14.149], [5.216, 6.1, 6.363], [1.629, 1.094, 7.887], [0.397, 2.655, 11.823], [0.963, 3.523, 8.05], [0.218, 9.319, 12.942], [9.387, 7.172, 9.301], [4.092, 3.68, 15.45], [3.314, 2.586, 12.763], [10.124, 1.407, 14.357], [4.149, 6.025, 10.533], [5.099, 5.684, 12.947], [1.773, 2.26, 12.503], [6.573, 4.87, 8.456], [2.074, 9.091, 7.541], [4.707, 5.16, 15.566], [5.577, 0.608, 10.813], [9.829, 1.979, 12.83], [3.932, 1.127, 13.007], [8.247, 9.262, 11.083], [6.244, 4.941, 6.849], [4.938, 7.596, 6.891], [1.471, 7.997, 8.537], [6.199, 8.6, 7.163], [1.042, 6.544, 6.012], [1.518, 5.007, 5.728], [0.704, 3.779, 6.448], [10.492, 9.301, 18.42], [4.999, 5.731, 18.882], [6.815, 6.986, 20.774], [10.315, 4.464, 20.584], [6.67, 4.59, 18.408], [8.565, 5.871, 21.066], [8.56, 9.75, 22.52], [8.563, 10.794, 18.94], [6.815, 4.462, 20.582], [8.598, 5.38, 18.855], [3.314, 6.986, 20.776], [9.993, 2.568, 17.774], [5.064, 5.872, 21.066], [1.563, 0.624, 21.052], [8.568, 7.311, 22.586], [7.225, 2.807, 17.594], [10.314, 1.743, 20.766], [1.556, 10.877, 18.883], [10.697, 7.55, 17.316], [0.765, 2.205, 15.235], [8.456, 8.336, 18.074], [5.062, 9.751, 22.524], [5.064, 7.311, 22.589], [1.417, 5.728, 18.963], [6.812, 9.714, 20.571], [5.062, 4.497, 22.535], [10.314, 6.989, 20.764], [5.062, 2.056, 22.581], [10.315, 9.717, 20.569], [6.815, 8.461, 22.157], [4.806, 6.98, 16.864], [4.886, 3.335, 18.351], [3.314, 9.712, 20.57], [8.897, 6.714, 16.819], [10.403, 4.355, 18.477], [1.68, 3.203, 18.646], [6.842, 6.087, 17.02], [1.563, 5.872, 21.065], [10.315, 8.459, 22.151], [1.565, 4.498, 22.537], [1.564, 2.055, 22.583], [3.27, 3.543, 14.067], [3.314, 8.46, 22.157], [3.313, 1.738, 20.765], [5.051, 7.524, 14.843], [5.342, 1.677, 17.324], [10.314, 3.205, 22.164], [6.814, 3.204, 22.163], [2.833, 3.609, 16.518], [1.433, 1.717, 17.245], [8.563, 4.497, 22.539], [10.424, 10.648, 16.964], [3.312, 4.462, 20.581], [3.644, 8.781, 16.434], [0.56, 7.81, 13.547], [5.062, 0.622, 21.05], [1.559, 7.31, 22.586], [6.814, 1.739, 20.768], [8.593, 1.328, 17.087], [3.207, 4.565, 18.416], [8.564, 2.055, 22.585], [3.408, 9.683, 18.294], [3.062, 8.858, 13.63], [8.712, 7.269, 14.934], [3.357, 0.914, 17.128], [1.563, 9.75, 22.523], [3.152, 10.142, 11.933], [8.564, 0.625, 21.051], [6.786, 10.716, 16.94], [5.229, 8.369, 18.323], [6.886, 9.483, 18.538], [3.314, 3.204, 22.16], [5.126, 10.874, 18.962], [1.633, 7.037, 17.938], [1.234, 9.837, 11.827], [6.837, 9.031, 11.846], [10.155, 5.104, 16.61], [6.836, 7.177, 13.432], [8.725, 1.49, 15.132], [9.615, 7.092, 13.708], [3.907, 8.615, 14.923], [2.666, 6.264, 14.175], [5.703, 9.622, 11.058], [4.241, 6.113, 14.24], [2.119, 7.577, 13.758], [1.27, 4.593, 14.938], [5.142, 2.498, 15.545], [1.893, 8.418, 18.672]]}, "run_times": ["melt and quench of 2 cells with the learned potential PET-MAD, 64 runs (160 atoms): 3,147 to 11,234 s each on 4 vCPUs (AMD EPYC, Intel Xeon).", "r²SCAN relaxation, 128 runs (160 atoms): 100 to 1,109 s each on 16 vCPUs (AMD EPYC, Intel Xeon).", "HSE06 single point, 4 runs (160 atoms): 388 to 697 s each on 16 vCPUs (AMD EPYC, Intel Xeon)."]}